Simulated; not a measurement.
{"formula": "GaAl3N4", "space_group": "Cm", "property": "vacancy", "of": {"defect": "Al vacancy", "site": ["Al", "2a", 0.7503, 0, 0.0836], "charge": 0}, "method": {"name": "r²SCAN supercell, relaxed in a fixed cell", "program": "dft", "known_error": "In 25 pure metals the vacancy's energy was 0.3 eV from the measured one on average and up to 1.1 eV off, and five vacancies other than O's in compounds with a gap were 0.2 to 1.1 eV too low; no alloy or metallic compound was checked, and of magnetic compounds only two oxides, whose O vacancies were 0.3 and 0.9 eV too high."}, "notes": ["It is in a supercell of 96 atoms that repeats every 10.8 Å.", "In the compound the chemical potential of Al is at most its element's, and wherever it is lower, the vacancy costs less by as much.", "Only the neutral defect was calculated, though in a crystal with a gap a charged one may cost less.", "An element's sites are numbered in the order in which the structure lists them.", "The remaining notes are on the crystal's structure and ground state.", "The gap in r²SCAN is typically 20 to 30% too narrow, by our tests."], "caution": "Some of these results are doubtful; see the notes after them.", "values": {"formation_energy_with_its_atom_put_in_its_element_eV": 9.48, "the_same_with_no_atom_moved_eV": 10.23, "element_as": "fcc Al (space group Fm-3m)", "change_of_net_moment_muB": 3.0}, "structure": {"cell": {"a": 11.437, "b": 3.125, "c": 5.41, "beta": 118.23}, "sites": [["Ga", "2a", 0, 0, 0], ["Al", "2a", 0.2479, 0, 0.5825], ["Al", "2a", 0.4992, 0, 0.4999], ["Al", "2a", 0.7503, 0, 0.0836], ["N", "2a", 0.1937, 0, 0.1936], ["N", "2a", 0.4357, 0, 0.7633], ["N", "2a", 0.6886, 0, 0.6899], ["N", "2a", 0.9389, 0, 0.2791]], "relaxed_in": "r²SCAN", "starting_structure": "an ordered model of a disordered alloy, made by putting other elements into a structure from the Materials Project or the Crystallography Open Database and relaxing it with the learned potential PET-OMat"}, "ground_state": {"method": "r²SCAN", "program": "dft", "energy_above_hull_meV_per_atom": 5, "magnetic_order": "none"}, "notes_on_the_results": {"notes": ["Of the sites that DFT relaxed, the cheapest is Al3.", "Relaxing moves the nearest atoms: 4 N by 0.21 Å outwards on average.", "The crystal's gap in r²SCAN is 4.10 eV, and the vacancy leaves 3.0 empty states in it, about 1.3 eV above the valence band. Its filled levels lie up to about 0.3 eV above the valence band.", "Many real oxides, nitrides and halides trap a hole on one or two anions beside a cation's vacancy, and a functional without exact exchange tends to spread it. So such a vacancy's empty levels may lie much deeper in the gap, and nothing here shows that it is a shallow acceptor.", "A learned potential (PET-OMat) gave DFT its first guesses, and found no other low minimum by pushing the atoms around this vacancy. 12 further starting structures for DFT had a new bond between two of the vacancy's anions. Those gave no clearly lower form. Also relaxed: Al1 from its first guess, 0.02 eV higher (its largest move is N's 0.22 Å and its highest filled level lies about 0.3 eV above the valence band); Al2 from its first guess, 0.04 eV higher (its largest move is N's 0.21 Å and its highest filled level lies about 0.3 eV above the valence band); Al2 from a starting structure with bonded anions, 2.23 eV higher (its largest move is N's 0.94 Å, its shortest new contact is N–N at 1.39 Å and its highest filled level lies about 1.1 eV above the valence band); Al3 from a starting structure with bonded anions, 2.62 eV higher; Al3 from a starting structure with bonded anions, 2.73 eV higher; Al2 from a starting structure with bonded anions, 2.78 eV higher; Al1 from a starting structure with bonded anions, 2.82 eV higher; Al1 from a starting structure with bonded anions, 3.06 eV higher."]}, "run_times": {"this_property": ["The learned potential PET-OMat, relaxations of a supercell with a vacancy (95 atoms, 3 defect positions): 50 s on 16 vCPUs (Intel Xeon).", "r²SCAN relaxation in a fixed cell, 31 runs (9 k-points): from 23 s (96 atoms, 4 steps) to 81 s (95 atoms, spin-polarised, 6 steps) on 16 vCPUs (AMD EPYC), summing to 31 min.", "r²SCAN single point, 45 runs (95 atoms, spin-polarised): from 25 s (9 k-points) to 67 s (20 k-points) on 16 vCPUs (AMD EPYC), summing to 32 min.", "r²SCAN single point, 2 runs (8 atoms): 8 s (108 k-points) and 12 s (240 k-points) on 4 vCPUs (AMD EPYC).", "Together these used 17 vCPU-hours.", "Its runs, timed or not, include those on the perfect crystal, but not any shared ones behind its element's energy."]}}